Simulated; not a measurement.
{"formula": "SnTeSe", "space_group": "Pnma", "property": "band gap", "method": {"name": "HSE06, without phonons or spin–orbit coupling, but for the values that name the coupling", "program": "dft", "known_error": "In our tests HSE06 closed several narrow gaps, of up to 0.3 eV, and an optical one of 0.75 eV. A zero can also be false where the real crystal has a lower symmetry."}, "notes": ["The calculation keeps the crystal's symmetry, so it could miss a gap that needs orbitals or charges to order, or atoms to pair."], "values": {"band_gap_eV": 0.0, "band_gap_with_spin_orbit_eV": 0.0}, "structure": {"cell": {"a": 16.053, "b": 4.051, "c": 5.883}, "sites": [["Sn", "4c", 0.186, 0.25, 0.1432], ["Te", "4c", 0.4586, 0.25, 0.6414], ["Se", "4c", 0.1972, 0.25, 0.6793]], "relaxed_in": "r²SCAN+rVV10", "starting_structure": "a calculated one from the Alexandria database"}, "ground_state": {"method": "r²SCAN+rVV10", "program": "dft", "energy_above_hull_meV_per_atom": 85, "band_gap_eV": 0.0, "band_gap_with_spin_orbit_eV": 0.0, "magnetic_order": "none"}, "notes_on_the_results": {"notes": ["The valence and conduction bands overlap, by at least 0.17 eV.", "When HSE06 is made self-consistent with spin–orbit coupling, any gap is still under 0.05 eV."]}, "run_times": {"this_property": ["HSE06 single point with band energies (12 atoms, 64 k-points, bands at 7 k-points): 42 s on 32 vCPUs (AMD EPYC).", "HSE06+SOC single point with band energies (12 atoms, 64 k-points, bands at 2 k-points): 7.0 min on 16 vCPUs (AMD EPYC).", "Together these used 2.2 vCPU-hours."]}}